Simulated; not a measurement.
{"formula": "Na3Pb2NpS6", "space_group": "C2/m", "property": "orbital make-up of the electronic states", "method": {"name": "r²SCAN, with Löwdin's projections of the states", "program": "our DFT code", "known_error": "In our tests on 61 crystals, our DFT code and VASP agreed within 0.05 eV on a centre and 1 point on a share nine times in ten, but another choice of orbitals often changes a share by 10 to 60% of itself, and typically moves a centre by 0.1 eV, or by 0.3 for an early metal's d and 0.7 for a metal's p."}, "notes": ["Our DFT code projects the states on free atoms' orbitals, made orthogonal by Löwdin's method, and our own script averages over energy, so counts and shares are approximate.", "A shell's centre is the mean energy of the middle 80% of its filled states, over all its element's atoms, and its marks are the means around their 10% and 90% points. Its count includes its share of the bonds, so a formally empty shell has one too.", "Energies are from the valence-band top, and states are counted down to −12 eV, or −17 for Pb 6s, Pb 6p, Np 6d and S 3p. A shell may have gaps between its marks, so its centre is a mean and needn't be a level. Weight in a distant band can pull a mark far out, and the centre too.", "In reality the 5f states of Np are much changed by spin–orbit coupling and by correlation, which are left out, so their figures are only a rough guide.", "The shares of the highest filled and the lowest empty state are means over any states that are degenerate with them. Those within 0.3 eV can differ, since a flatter band nearby can outweigh that state.", "The rest of the states lies in shells that aren't named, such as most elements' outer s, or in no orbital, as between the atoms. Most metals' empty p shells aren't projected on, so their neighbours' counts and shares take in part of that weight.", "The d shell of Np is wide enough to take in part of the neighbours' states, so its weight in the filled states can be too high.", "These states are calculated without spin–orbit coupling, which would split Pb 6p.", "The remaining notes are on the crystal's structure and ground state.", "A partly filled 5f shell has several states in r²SCAN, and a calculation can end in one that is up to 0.1 eV per atom above the lowest, with another gap and another ranking of the magnetic orders.", "The ground state's moments on neptunium are the spins alone, without the orbital moments that spin–orbit coupling brings. The real moments on neptunium, and their order, may be quite different, or they may vanish.", "r²SCAN puts the filled 5f levels of neptunium too high and the empty ones too low, so the real gap may be much wider than r²SCAN's.", "With spin–orbit coupling a gap in r²SCAN is usually too narrow, so it needn't be nearer the real one than the gap without.", "r²SCAN can choose the wrong magnetic order, or give one to a crystal that really has none."], "structure": {"cell": {"a": 7.198, "b": 12.407, "c": 6.94, "beta": 110.13}, "sites": [["Na", "2a", 0, 0, 0], ["Na", "4g", 0, 0.3277, 0], ["Pb", "4h", 0, 0.1688, 0.5], ["Np", "2d", 0, 0.5, 0.5], ["S", "4i", 0.2783, 0, 0.7268], ["S", "8j", 0.2322, 0.3486, 0.7376]], "relaxed_in": "r²SCAN", "starting_structure": "a calculated one from the Alexandria database"}, "values": {"filled_shells": {"Pb 6s": {"electrons_per_atom": 1.9, "centre_eV": -6.46, "lower_mark_eV": -9.1, "upper_mark_eV": -0.7}, "Pb 6p": {"electrons_per_atom": 1.5, "centre_eV": null, "lower_mark_eV": null, "upper_mark_eV": -1.7}, "Np 6d": {"electrons_per_atom": 2.5, "centre_eV": null, "lower_mark_eV": null, "upper_mark_eV": -1.1}, "Np 5f": {"electrons_per_atom": 3.9, "centre_eV": -1.04, "lower_mark_eV": -2.1, "upper_mark_eV": -0.2}, "S 3p": {"electrons_per_atom": 4.7, "centre_eV": -1.97, "lower_mark_eV": -3.5, "upper_mark_eV": -0.8}}, "shares_within_0.3_eV_of_the_valence_band_top_percent": {"S 3p": 48, "Np 5f": 37, "Pb 6s": 10, "Pb 6p": 2, "Np 6d": 2, "the rest": 2}, "shares_within_0.3_eV_of_the_conduction_band_bottom_percent": {"Np 5f": 65, "S 3p": 29, "Pb 6s": 1, "Pb 6p": 1, "the rest": 3}, "shares_of_the_highest_filled_state_percent": {"S 3p": 50, "Np 5f": 37, "Pb 6s": 11, "Pb 6p": 1, "the rest": 1}, "shares_of_the_lowest_empty_state_percent": {"Np 5f": 69, "S 3p": 23, "Pb 6s": 2, "Pb 6p": 2, "the rest": 3}}, "ground_state": {"method": "r²SCAN", "program": "our DFT code", "energy_above_hull_meV_per_atom": 17, "magnetic_order": "antiferromagnetic"}, "notes_on_the_results": {"notes": ["Part of Pb 6p lies far down, among the s bands, which pull its lower mark down to −11.8 eV, and can pull its centre too, which comes out at −3.93 eV, so neither is given as a value.", "Part of Np 6d lies far down, among the s bands, which pull its lower mark down to −12.0 eV, and can pull its centre too, which comes out at −4.47 eV, so neither is given as a value."]}, "run_times": {"this_property": ["Our DFT code, r²SCAN single point with density of states (24 atoms, 60 k-points, 432-point k-mesh for the density of states, spin-polarised): 16 min on 16 vCPUs (AMD EPYC)."]}}